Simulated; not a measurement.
{"formula": "Ti3ZnN", "space_group": "Cmcm", "property": "optical response and colour of a metal", "method": {"name": "r²SCAN", "program": "dft", "known_error": "In our tests on 21 metals, its reflectance near 633 nm missed the measured one by 4 percentage points in the median, but by 19 to 28 in copper, TiN and AuAl₂, and in an earlier test by 38 in VN."}, "notes": ["The spectrum is that of independent particles, without local fields or spin–orbit coupling. The free electrons' damping isn't calculated, but taken as 0.1 eV. The transitions between bands are smeared by 0.1 eV, and their lifetimes, which would smooth peaks and dips, are left out.", "A reflectance is a flat surface's at normal incidence, and the colour is that of its mirror reflection in daylight. They and ε are means over polarisations. The film is free-standing and has that mean ε, and the sunlight is AM1.5G. The sphere is far smaller than the wavelength, and a value for a range is a mean over photon energy.", "The lowest plasmon is taken as the first energy at which ε₁ rises through zero with an ε₂ under 2, or under 5 if that zero is sharp. The strongest peak of energy loss can lie far higher. Over 8 eV ε₁ often grazes zero, so the plasmon can be many eV wide, and another zero could have counted. Its energy hasn't been tested against measurement."], "values": {"unscreened_plasma_energy_of_free_electrons_eV": 3.26, "least_unscreened_plasma_energy_over_polarisations_eV": 1.73, "polarisation_of_plasmon_and_onset": "along a", "lowest_plasmon_eV": 15.46, "interband_onset_eV": null, "reflectance_percent": {"450 nm": 48, "550 nm": 50, "633 nm": 55, "650 nm": 55}, "permittivity_at_633_nm": {"ε1": -0.14, "ε2": 21}, "interband_ε2": {"0.5 eV": 43, "0.75 eV": 26, "1 eV": 22, "1.25 eV": 23, "1.5 eV": 29, "2 eV": 20, "3 eV": 14, "5 eV": 8.1}, "plasmonic_quality_−ε1/ε2_at_633_nm": 0.01, "colour_CIELAB": {"L*": 76, "a*": 3, "b*": 3, "C*": 4}, "sunlight_absorbed_by_an_opaque_piece_percent": 46, "daylight_through_a_10_nm_film_percent": 26, "width_of_hyperbolic_range_eV": 0.0, "absorption_of_a_small_sphere_in_water_um2_per_um3": {"400 to 700 nm": 16, "700 to 1350 nm": 4.7}, "mean_interband_ε2_from_800_to_2500_nm": 27}, "structure": {"cell": {"a": 3.064, "b": 10.632, "c": 8.292}, "sites": [["Ti", "4c", 0, 0.0386, 0.25], ["Ti", "8f", 0, 0.3746, 0.0417], ["Zn", "4c", 0, 0.7459, 0.25], ["N", "4a", 0, 0, 0]], "relaxed_in": "r²SCAN", "starting_structure": "a calculated one from the Materials Project"}, "ground_state": {"method": "r²SCAN", "program": "dft", "energy_above_hull_meV_per_atom": 0, "magnetic_order": "none"}, "notes_on_the_results": {"notes": ["The free electrons' plasma energy is 3.26 eV (4.5 along a, 1.7 along b and 2.9 along c). The plasmon is given for light polarised along a, where the crystal conducts best. That polarisation's ε₁ first rises through zero at 1.08 eV, but with an ε₂ of 19 that is too damped to count as a plasmon. The lowest zero that is sharp, or has little loss, is the plasmon at 15.46 eV.", "Up to 8 eV, the mean ε₂ of the transitions between bands has a local peak of 30 at 1.6 eV. For light polarised along a, the ε₂ of the transitions between bands is already over 1 at 0.3 eV, the lowest energy that is looked at, so no onset is given. A clear window, in which it stays under 1 just above the plasmon, is looked for only where the plasmon lies under 5 eV.", "At 633 nm, by axis, ε is −1.6 + 15i along a, 1.5 + 25i along b and −0.24 + 23i along c. Depending on the polarisation, it reflects 51% along a, 56% along b and 56% along c, a contrast of 5 points.", "The absorption of a small sphere of it in water has no strong, clear peak between 0.5 and 5 eV, but rises to 59 μm² per μm³ by 5 eV. The sphere's plasmon needs ε₁ near −3.5 and a small ε₂.", "From 3.19 eV to 4.21 eV, ε₁ is negative for one polarisation and positive for another, and that is the widest of several such stretches. But to count as hyperbolic it has to be larger in size than ε₂ in both, and no such range is 0.05 eV wide. Within that stretch it comes nearest at 3.68 eV, where ε is 0.23 + 8.9i along a, −1.4 + 9.4i along b and 1.4 + 9.1i along c."]}, "run_times": {"this_property": ["r²SCAN single point with independent-particle optics (10 atoms, 432 k-points, 73 empty bands): 20 min on 4 vCPUs (AMD EPYC)."]}}